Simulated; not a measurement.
{"formula": "Ca9B2C4Cl8", "space_group": "Cmcm", "property": "relaxed structure and formation energy", "method": {"name": "r²SCAN", "program": "dft", "known_error": "On oxides and halides in our tests, it missed measured formation enthalpies by 0.07 eV per atom and volumes by 1% on average. Its competing phases and elements may have used any of our builds. Put on one zero, their energies agreed within 0.13 meV per atom in nine of ten, but about one magnetic run in fifty ended in another state."}, "notes": ["A learned potential took the relaxation's first steps, and DFT finished it. No distortion of lower symmetry was looked for, except any that an order of spins or orbitals brings, so the crystal may be unstable against one.", "The hull is built from a list of measured and predicted phases of these elements, in the same method. Most of those were relaxed by a learned potential and then loosely by DFT, which in a few left the potential's cell as it was.", "A label such as Ca1 counts that element's sites, in the structure's order.", "Our list of phases has no other structure of this formula, so none was compared.", "The gap in r²SCAN is typically 20 to 30% too narrow, by our tests."], "structure": {"cell": {"a": 11.607, "b": 13.424, "c": 12.1}, "sites": [["Ca", "4c", 0, 0.1204, 0.25], ["Ca", "8f", 0, 0.3418, 0.0919], ["Ca", "8g", 0.1859, 0.6209, 0.25], ["Ca", "16h", 0.1806, 0.1512, 0.5503], ["B", "8g", 0.1664, 0.252, 0.25], ["C", "16h", 0.1699, 0.2334, 0.1321], ["Cl", "4a", 0, 0, 0], ["Cl", "4c", 0, 0.4883, 0.25], ["Cl", "8e", 0.3403, 0, 0], ["Cl", "8f", 0, 0.2759, 0.6204], ["Cl", "8g", 0.1615, 0.9627, 0.25]], "relaxed_in": "r²SCAN", "before_relaxation": {"source": "a measured one from the Crystallography Open Database", "space_group": "Cmcm", "cell": {"a": 11.629, "b": 13.416, "c": 12.086}, "sites": [["Ca", "4c", 0, 0.1203, 0.25], ["Ca", "8f", 0, 0.3424, 0.0903], ["Ca", "8g", 0.1848, 0.6191, 0.25], ["Ca", "16h", 0.1797, 0.1517, 0.5518], ["B", "8g", 0.1672, 0.2501, 0.25], ["C", "16h", 0.1696, 0.2328, 0.1313], ["Cl", "4a", 0, 0, 0], ["Cl", "4c", 0, 0.4877, 0.25], ["Cl", "8e", 0.3402, 0, 0], ["Cl", "8f", 0, 0.2759, 0.622], ["Cl", "8g", 0.1603, 0.9623, 0.25]]}}, "values": {"formation_energy_eV_per_atom": -1.629, "energy_above_hull_meV_per_atom": 0, "cohesive_energy_eV_per_atom": 4.76, "band_gap_eV": 1.62, "gap_is_direct": false, "least_direct_gap_eV": 1.66, "density_g_per_cm3": 2.52, "volume_Å3_per_atom": 20.49, "magnetic_order": "none", "dimensions_of_bonding": 3, "is_polar": false, "nearest_neighbours_Å": {"B–C": 1.45, "Ca–B": 2.46, "Ca–C": 2.47, "Ca–Cl": 2.72}, "neighbours": {"Ca1": "2 B at 2.62 Å, 4 Cl (2 at 2.83 and 2 at 3.43 Å) and 4 C at 2.87 Å", "Ca2": "2 C at 2.50 Å, 4 Cl (1 at 2.72, 1 at 2.74 and 2 at 3.03 Å) and 2 B at 2.97 Å", "Ca3": "1 B at 2.46 Å, 2 C at 2.67 Å and 6 Cl (4 at 2.76 to 3.01 and 2 at 3.45 Å)", "Ca4": "2 C at 2.47 and 2.53 Å (96° apart) and 4 Cl at 2.81 to 2.98 Å [CaC₂Cl₄ octahedron, angles 76 to 99°]", "B": "2 C at 1.45 Å (160° apart) and 2 Ca at 2.46 and 2.62 Å", "C": "1 B at 1.45 Å and 5 Ca at 2.47 to 2.87 Å", "Cl1": "6 Ca (4 at 2.98 and 2 at 3.43 Å)", "Cl2": "4 Ca (2 at 2.74 and 2 at 2.80 Å)", "Cl3": "6 Ca (2 at 2.82, 2 at 3.03 and 2 at 3.45 Å)", "Cl4": "5 Ca (1 at 2.72, 2 at 2.81 and 2 at 3.01 Å)", "Cl5": "4 Ca (1 at 2.76, 1 at 2.83 and 2 at 2.87 Å)"}, "shortest_distances_of_other_pairs_Å": {"Ca–Ca": 3.33}, "lowest_mixture_of_other_formulas": [{"formula": "Ca3C3Cl2", "space_group": "Cmcm", "share_of_atoms": 0.464, "formation_energy_eV_per_atom": -1.251, "structure_is_from": "the Materials Project"}, {"formula": "CaCl2", "space_group": "Pbcn", "share_of_atoms": 0.348, "formation_energy_eV_per_atom": -2.74, "structure_is_from": "the Materials Project"}, {"formula": "CaB4", "space_group": "P4/mbm", "share_of_atoms": 0.109, "formation_energy_eV_per_atom": -0.466, "structure_is_from": "the Materials Project"}, {"formula": "Ca", "share_of_atoms": 0.08}], "energy_above_that_mixture_meV_per_atom": -45}, "measured": ["Measured at an unlisted temperature: a = 11.629 Å, b = 13.416 Å and c = 12.086 Å (Reckeweg et al., Zeitschrift für anorganische und allgemeine Chemie, 1999; COD 1005053). The relaxed volume is the same. In the measured cell, the relaxed fractional coordinates put every atom within 0.03 Å of its measured place.", "Measured: volume 20.50 Å³/atom (diffraction)."], "notes_on_the_results": {"notes": ["Through its 4 C and 4 Cl, Ca1 shares faces with 2 Ca, edges with 10 Ca, and corners with 6 Ca. Through their 2 C and 4 Cl, Ca2 and Ca4 each share edges with 10 Ca, and corners with 5 Ca (Ca–Cl/C–Ca 88 to 180°). Through its 2 C and 6 Cl, Ca3 shares faces with 2 Ca, edges with 10 Ca, and corners with 6 Ca. That count leaves out B.", "The formation energy is relative to fcc Ca, α-rhombohedral B, graphite and Cl₂ molecules.", "The relaxed crystal is itself among the listed phases, one from the Materials Project, and the Materials Project or the COD lists a sample in its space group.", "No moments survive from a start with parallel spins.", "The band gap is indirect, from Γ to the zone-boundary point k = (0, 1, 0). The least direct gap lies at the zone-boundary point k = (0, 1, 0). Here k is in the reciprocal axes of the conventional cell."]}, "run_times": {"relaxation_and_ground_state": ["The learned potential PET-MAD, first guess at the structure, which DFT may not use (46 atoms): 13 s on 4 vCPUs (AMD EPYC).", "r²SCAN single point, 2 runs (46 atoms): 23 s (48 k-points) and 26 s (16 k-points, spin-polarised) on 16 vCPUs (AMD EPYC).", "r²SCAN relaxation (46 atoms, 16 k-points, 6 steps): 25 s on 16 vCPUs (AMD EPYC).", "r²SCAN single point with band energies, 2 runs (46 atoms, 16 k-points): 36 s (bands at 29 k-points) and 41 s (bands at 36 k-points) on 16 vCPUs (AMD EPYC).", "Together these used 41 vCPU-minutes."]}}